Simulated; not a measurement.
{"material": "monolayer HfSe₂ on Re(0001)", "family": "contacts to monolayer semiconductors", "design": {"channel": "HfSe2", "contact": "Re", "face": null}, "system": "monolayer HfSe₂ on Re(0001)", "channel": "HfSe₂", "contact": "Re", "contact_structure": "hcp", "contact_face": "(0001)", "method": "One unstrained sheet on a slab of the contact, relaxed in r²SCAN+rVV10 by our DFT code, with 0.1 eV of Gaussian smearing, from a structure that the learned potential PET-MAD had chosen and relaxed. The Fermi level and the electrostatic potential are from r²SCAN+rVV10 single points in our DFT code. The work of separation is from r²SCAN+rVV10 single points on the whole and its two parts, in our DFT code. The free sheet's HSE06 band edges, from our DFT code, with corrections for spin–orbit coupling and the k-mesh from r²SCAN+rVV10 in VASP 6.6.1 (our patched build), are placed by the electrostatic potential at the sheet's innermost atoms. The values are the cells' weighted mean. The sheet can shift the work function even of this contact's underside, so that is taken from a single point on each bare slab, with the contact's atoms left in place, in r²SCAN+rVV10 in our DFT code. The change in the vacuum level is counted from that bare underside too, so it includes any change that the sheet makes by moving the contact's top atoms.", "check_against_measurements": {"summary": "Against published spectra of 18 monolayers on clean conductors (such as those of Bruix et al.), hole barriers were 0.20 eV off (root mean square, and 0.64 at worst), and the change from one channel to another 0.13 eV off, while three monolayer transistors' electron barriers (Xing et al. and Liu et al.) were 0.16 to 0.63 eV under the calculated ones. The change from one contact to another is much less sure: in those spectra it was 0.23 eV off, no better than predicting no change (0.20), and in devices, mostly of thicker flakes that were calculated as one sheet, it was 0.34 eV off against 0.42, a gain that rests on one laboratory's series, with only 5 of 14 large calculated changes measured at half their size or more. One more measured contact gave no result, as its relaxation didn't settle. A later comparison, with one spectrum each of MoSSe, WSSe, PtTe₂, phosphorene, arsenene and PbI₂ (such as that of Sakano et al.), was worse: their hole barriers were 0.38 eV off (0.73 for phosphorene), and a change of channel 0.41 eV, against 0.73 for predicting none. Beyond those, only the dichalcogenides of Mo and W, PtSe₂, InSe and GaSe were compared. The other properties, the metallic compounds and most of the other contacts weren't.", "properties": {"electron barrier": {"bar": "missed, with an error of 0.23 eV in a change of contact in spectra, against 0.20 for predicting no change, though it met the bar in devices and, over all the spectra, for a change of channel", "least_change_taken_as_resolved": "0.45 eV"}, "hole barrier": {"bar": "missed, with an error of 0.23 eV in a change of contact in spectra, against 0.20 for predicting no change, though it met the bar in devices and, over all the spectra, for a change of channel", "least_change_taken_as_resolved": "0.45 eV"}}, "failed": {"a barrier's change between two contacts, against spectra": "an error in a change of 0.23 eV, against a bar of 0.40 and 0.20 for predicting no change, though it beat that against devices"}}, "limits": "This is an ideal, clean and static contact to an undoped sheet, unlike a metal that is evaporated straight onto one. The free sheet's edges are moved rigidly, which leaves out the contact's screening of the gap and the mixing of their states. Barriers read from transistors can be far lower. Only pure Fe, Co and Ni have spin, and no charge density wave is looked for, though a contact's free top layer can relax into one. A thin slab's work function and the change in its vacuum level swing with its thickness, and the sheet can settle differently on each slab. Here the two slabs' changes are 0.05 eV apart (0.9% of the work function).", "caution": "Some of these results are doubtful; see the notes after them.", "definitions": "The electron barrier is the sheet's conduction edge less the Fermi level, and the hole barrier the Fermi level less its valence edge. The spacing is between the two facing planes of atoms. The work of separation parts the two without letting either relax.", "free_sheet": {"structure": "1T", "lattice_A": [3.754, 3.754], "ionisation_energy_eV": 5.908, "electron_affinity_eV": 4.772}, "values": {"electron_barrier_eV": 0.216, "hole_barrier_eV": 0.92, "work_function_of_slab_underside_eV": 5.158, "vacuum_level_change_on_adding_sheet_eV": -0.375, "rigid_work_of_separation_J_per_m2": 1.23, "spacing_between_outer_planes_A": 2.473}, "cells": [{"contact_thickness": "4 planes", "contact_strains": [0.0013, 0.0013], "area_A2": 85.45, "weight": 0.5, "values": {"electron_barrier_eV": 0.207, "hole_barrier_eV": 0.929, "work_function_of_slab_underside_eV": 5.179, "vacuum_level_change_on_adding_sheet_eV": -0.398, "rigid_work_of_separation_J_per_m2": 1.248, "spacing_between_outer_planes_A": 2.47}, "largest_force_eV_per_A": 0.038, "structure_from_learned_potential": {"cell_A": [[-1.877, 9.754, 0.0], [-7.509, -6.503, 0.0], [0.0, 0.0, 26.225]], "symbols": ["Hf", "Se", "Se", "Hf", "Se", "Se", "Hf", "Se", "Se", "Hf", "Se", "Se", "Hf", "Se", "Se", "Hf", "Se", "Se", "Hf", "Se", "Se", "Re", "Re", "Re", "Re", "Re", "Re", "Re", "Re", "Re", "Re", "Re", "Re", "Re", "Re", "Re", "Re", "Re", "Re", "Re", "Re", "Re", "Re", "Re", "Re", "Re", "Re", "Re", "Re", "Re", "Re", "Re", "Re", "Re", "Re", "Re", "Re", "Re", "Re", "Re", "Re", "Re", "Re", "Re", "Re", "Re", "Re", "Re", "Re", "Re", "Re", "Re", "Re"], "positions_A": [[-11.123, 1.534, 17.626], [-11.222, 3.684, 19.219], [-9.277, 2.77, 16.129], [-13.012, 4.801, 17.564], [-12.993, 6.952, 19.136], [-10.998, 5.873, 16.128], [-9.248, 4.817, 17.897], [-9.236, 7.094, 19.222], [-7.459, 5.81, 16.133], [-11.15, 8.086, 17.628], [-11.098, 10.257, 19.14], [-9.298, 9.158, 15.935], [-5.463, 4.83, 17.626], [-5.517, 6.995, 19.136], [-3.612, 5.898, 15.891], [-7.376, 8.086, 17.571], [-7.363, 10.237, 19.118], [-5.463, 9.099, 15.926], [-9.224, 11.321, 17.578], [-9.154, 13.432, 19.225], [-7.342, 12.453, 15.932], [0.002, -0.013, 13.569], [-1.167, 2.504, 13.568], [-2.754, 0.245, 13.538], [-4.333, -1.975, 13.527], [-5.913, -4.243, 13.57], [-2.333, 4.996, 13.518], [-3.924, 2.736, 13.525], [-5.49, 0.5, 13.452], [-7.077, -1.741, 13.54], [-3.452, 7.489, 13.513], [-5.05, 5.272, 13.516], [-6.635, 2.996, 13.538], [-8.211, 0.736, 13.525], [-1.444, -0.667, 11.418], [-2.599, 1.834, 11.418], [-4.188, -0.417, 11.418], [-5.776, -2.668, 11.418], [-7.364, -4.919, 11.418], [-3.754, 4.335, 11.418], [-5.343, 2.084, 11.418], [-6.931, -0.167, 11.418], [-1.011, 4.085, 11.418], [-4.91, 6.836, 11.418], [-6.498, 4.585, 11.418], [-8.086, 2.334, 11.418], [-2.166, 6.586, 11.418], [0.0, 0.0, 9.113], [-1.155, 2.501, 9.113], [-2.744, 0.25, 9.113], [-4.332, -2.001, 9.113], [-5.92, -4.252, 9.113], [-2.31, 5.002, 9.113], [-3.899, 2.751, 9.113], [-5.487, 0.5, 9.113], [-7.076, -1.751, 9.113], [-3.466, 7.503, 9.113], [-5.054, 5.252, 9.113], [-6.642, 3.001, 9.113], [-8.231, 0.75, 9.113], [-1.444, -0.667, 7.0], [-2.599, 1.834, 7.0], [-4.188, -0.417, 7.0], [-5.776, -2.668, 7.0], [-7.364, -4.919, 7.0], [-3.754, 4.335, 7.0], [-5.343, 2.084, 7.0], [-6.931, -0.167, 7.0], [-1.011, 4.085, 7.0], [-4.91, 6.836, 7.0], [-6.498, 4.585, 7.0], [-8.086, 2.334, 7.0], [-2.166, 6.586, 7.0]]}, "structure_after_dft": {"cell_A": [[-1.877, 9.754, 0.0], [-7.509, -6.503, 0.0], [0.0, 0.0, 26.225]], "symbols": ["Hf", "Se", "Se", "Hf", "Se", "Se", "Hf", "Se", "Se", "Hf", "Se", "Se", "Hf", "Se", "Se", "Hf", "Se", "Se", "Hf", "Se", "Se", "Re", "Re", "Re", "Re", "Re", "Re", "Re", "Re", "Re", "Re", "Re", "Re", "Re", "Re", "Re", "Re", "Re", "Re", "Re", "Re", "Re", "Re", "Re", "Re", "Re", "Re", "Re", "Re", "Re", "Re", "Re", "Re", "Re", "Re", "Re", "Re", "Re", "Re", "Re", "Re", "Re", "Re", "Re", "Re", "Re", "Re", "Re", "Re", "Re", "Re", "Re", "Re"], "positions_A": [[-11.092, 1.552, 17.629], [-11.201, 3.712, 19.163], [-9.29, 2.732, 16.077], [-13.006, 4.79, 17.505], [-13.01, 6.932, 19.103], [-11.028, 5.906, 16.078], [-9.244, 4.821, 17.771], [-9.228, 7.069, 19.165], [-7.415, 5.826, 16.079], [-11.152, 8.055, 17.629], [-11.07, 10.259, 19.105], [-9.328, 9.146, 15.925], [-5.49, 4.856, 17.628], [-5.532, 7.024, 19.104], [-3.613, 5.906, 15.901], [-7.39, 8.094, 17.509], [-7.366, 10.241, 19.073], [-5.439, 9.088, 15.92], [-9.215, 11.332, 17.512], [-9.183, 13.437, 19.165], [-7.337, 12.485, 15.922], [0.015, -0.019, 13.524], [-1.179, 2.496, 13.524], [-2.761, 0.229, 13.519], [-4.344, -1.978, 13.52], [-5.912, -4.23, 13.523], [-2.325, 5.002, 13.522], [-3.913, 2.729, 13.518], [-5.488, 0.501, 13.458], [-7.086, -1.726, 13.52], [-3.459, 7.491, 13.521], [-5.046, 5.264, 13.522], [-6.616, 2.997, 13.519], [-8.206, 0.749, 13.519], [-1.444, -0.667, 11.438], [-2.599, 1.834, 11.438], [-4.188, -0.417, 11.438], [-5.776, -2.668, 11.438], [-7.364, -4.919, 11.438], [-3.754, 4.335, 11.438], [-5.343, 2.084, 11.438], [-6.931, -0.167, 11.438], [-1.011, 4.085, 11.438], [-4.91, 6.836, 11.438], [-6.498, 4.585, 11.438], [-8.086, 2.334, 11.438], [-2.166, 6.586, 11.438], [0.0, 0.0, 9.105], [-1.155, 2.501, 9.105], [-2.744, 0.25, 9.105], [-4.332, -2.001, 9.105], [-5.92, -4.252, 9.105], [-2.31, 5.002, 9.105], [-3.899, 2.751, 9.105], [-5.487, 0.5, 9.105], [-7.076, -1.751, 9.105], [-3.466, 7.503, 9.105], [-5.054, 5.252, 9.105], [-6.642, 3.001, 9.105], [-8.231, 0.75, 9.105], [-1.444, -0.667, 7.024], [-2.599, 1.834, 7.024], [-4.188, -0.417, 7.024], [-5.776, -2.668, 7.024], [-7.364, -4.919, 7.024], [-3.754, 4.335, 7.024], [-5.343, 2.084, 7.024], [-6.931, -0.167, 7.024], [-1.011, 4.085, 7.024], [-4.91, 6.836, 7.024], [-6.498, 4.585, 7.024], [-8.086, 2.334, 7.024], [-2.166, 6.586, 7.024]]}}, {"contact_thickness": "5 planes", "contact_strains": [0.0013, 0.0013], "area_A2": 85.45, "weight": 0.5, "values": {"electron_barrier_eV": 0.225, "hole_barrier_eV": 0.911, "work_function_of_slab_underside_eV": 5.136, "vacuum_level_change_on_adding_sheet_eV": -0.351, "rigid_work_of_separation_J_per_m2": 1.213, "spacing_between_outer_planes_A": 2.476}, "largest_force_eV_per_A": 0.032, "structure_from_learned_potential": {"cell_A": [[-1.877, 9.754, 0.0], [-7.509, -6.503, 0.0], [0.0, 0.0, 28.471]], "symbols": ["Hf", "Se", "Se", "Hf", "Se", "Se", "Hf", "Se", "Se", "Hf", "Se", "Se", "Hf", "Se", "Se", "Hf", "Se", "Se", "Hf", "Se", "Se", "Re", "Re", "Re", "Re", "Re", "Re", "Re", "Re", "Re", "Re", "Re", "Re", "Re", "Re", "Re", "Re", "Re", "Re", "Re", "Re", "Re", "Re", "Re", "Re", "Re", "Re", "Re", "Re", "Re", "Re", "Re", "Re", "Re", "Re", "Re", "Re", "Re", "Re", "Re", "Re", "Re", "Re", "Re", "Re", "Re", "Re", "Re", "Re", "Re", "Re", "Re", "Re", "Re", "Re", "Re", "Re", "Re", "Re", "Re", "Re", "Re", "Re", "Re", "Re", "Re"], "positions_A": [[-11.121, 1.537, 19.87], [-11.218, 3.686, 21.465], [-9.275, 2.772, 18.371], [-13.009, 4.803, 19.812], [-12.99, 6.955, 21.381], [-10.995, 5.873, 18.371], [-9.244, 4.817, 20.139], [-9.234, 7.093, 21.467], [-7.457, 5.811, 18.373], [-11.147, 8.086, 19.871], [-11.097, 10.257, 21.385], [-9.294, 9.158, 18.181], [-5.462, 4.83, 19.87], [-5.515, 6.995, 21.381], [-3.61, 5.899, 18.139], [-7.375, 8.086, 19.817], [-7.361, 10.237, 21.363], [-5.462, 9.102, 18.173], [-9.224, 11.322, 19.825], [-9.152, 13.433, 21.471], [-7.342, 12.451, 18.178], [0.001, -0.014, 15.808], [-1.168, 2.504, 15.808], [-2.754, 0.244, 15.775], [-4.333, -1.976, 15.765], [-5.914, -4.243, 15.809], [-2.334, 4.995, 15.756], [-3.924, 2.736, 15.763], [-5.491, 0.5, 15.688], [-7.079, -1.742, 15.778], [-3.452, 7.489, 15.751], [-5.051, 5.271, 15.754], [-6.636, 2.997, 15.776], [-8.213, 0.736, 15.763], [-1.444, -0.667, 13.649], [-2.599, 1.834, 13.649], [-4.188, -0.417, 13.649], [-5.776, -2.668, 13.649], [-7.364, -4.919, 13.649], [-3.754, 4.335, 13.649], [-5.343, 2.084, 13.649], [-6.931, -0.167, 13.649], [-1.011, 4.085, 13.649], [-4.91, 6.836, 13.649], [-6.498, 4.585, 13.649], [-8.086, 2.334, 13.649], [-2.166, 6.586, 13.649], [0.0, 0.0, 11.387], [-1.155, 2.501, 11.387], [-2.744, 0.25, 11.387], [-4.332, -2.001, 11.387], [-5.92, -4.252, 11.387], [-2.31, 5.002, 11.387], [-3.899, 2.751, 11.387], [-5.487, 0.5, 11.387], [-7.076, -1.751, 11.387], [-3.466, 7.503, 11.387], [-5.054, 5.252, 11.387], [-6.642, 3.001, 11.387], [-8.231, 0.75, 11.387], [-1.444, -0.667, 9.119], [-2.599, 1.834, 9.119], [-4.188, -0.417, 9.119], [-5.776, -2.668, 9.119], [-7.364, -4.919, 9.119], [-3.754, 4.335, 9.119], [-5.343, 2.084, 9.119], [-6.931, -0.167, 9.119], [-1.011, 4.085, 9.119], [-4.91, 6.836, 9.119], [-6.498, 4.585, 9.119], [-8.086, 2.334, 9.119], [-2.166, 6.586, 9.119], [0.0, 0.0, 7.0], [-1.155, 2.501, 7.0], [-2.744, 0.25, 7.0], [-4.332, -2.001, 7.0], [-5.92, -4.252, 7.0], [-2.31, 5.002, 7.0], [-3.899, 2.751, 7.0], [-5.487, 0.5, 7.0], [-7.076, -1.751, 7.0], [-3.466, 7.503, 7.0], [-5.054, 5.252, 7.0], [-6.642, 3.001, 7.0], [-8.231, 0.75, 7.0]]}, "structure_after_dft": {"cell_A": [[-1.877, 9.754, 0.0], [-7.509, -6.503, 0.0], [0.0, 0.0, 28.471]], "symbols": ["Hf", "Se", "Se", "Hf", "Se", "Se", "Hf", "Se", "Se", "Hf", "Se", "Se", "Hf", "Se", "Se", "Hf", "Se", "Se", "Hf", "Se", "Se", "Re", "Re", "Re", "Re", "Re", "Re", "Re", "Re", "Re", "Re", "Re", "Re", "Re", "Re", "Re", "Re", "Re", "Re", "Re", "Re", "Re", "Re", "Re", "Re", "Re", "Re", "Re", "Re", "Re", "Re", "Re", "Re", "Re", "Re", "Re", "Re", "Re", "Re", "Re", "Re", "Re", "Re", "Re", "Re", "Re", "Re", "Re", "Re", "Re", "Re", "Re", "Re", "Re", "Re", "Re", "Re", "Re", "Re", "Re", "Re", "Re", "Re", "Re", "Re", "Re"], "positions_A": [[-11.096, 1.551, 19.874], [-11.207, 3.706, 21.419], [-9.286, 2.747, 18.337], [-13.01, 4.792, 19.757], [-13.007, 6.932, 21.35], [-11.016, 5.896, 18.338], [-9.243, 4.82, 20.051], [-9.229, 7.077, 21.422], [-7.428, 5.821, 18.34], [-11.15, 8.059, 19.875], [-11.071, 10.26, 21.351], [-9.325, 9.143, 18.172], [-5.485, 4.853, 19.874], [-5.531, 7.022, 21.351], [-3.611, 5.906, 18.138], [-7.385, 8.096, 19.764], [-7.365, 10.241, 21.324], [-5.436, 9.09, 18.167], [-9.214, 11.328, 19.763], [-9.174, 13.434, 21.421], [-7.339, 12.486, 18.169], [0.024, -0.022, 15.783], [-1.185, 2.49, 15.783], [-2.757, 0.223, 15.767], [-4.345, -1.974, 15.761], [-5.913, -4.221, 15.783], [-2.329, 5.0, 15.762], [-3.915, 2.726, 15.759], [-5.488, 0.501, 15.686], [-7.093, -1.725, 15.768], [-3.455, 7.489, 15.761], [-5.046, 5.269, 15.762], [-6.612, 3.003, 15.766], [-8.202, 0.749, 15.76], [-1.444, -0.667, 13.654], [-2.599, 1.834, 13.654], [-4.188, -0.417, 13.654], [-5.776, -2.668, 13.654], [-7.364, -4.919, 13.654], [-3.754, 4.335, 13.654], [-5.343, 2.084, 13.654], [-6.931, -0.167, 13.654], [-1.011, 4.085, 13.654], [-4.91, 6.836, 13.654], [-6.498, 4.585, 13.654], [-8.086, 2.334, 13.654], [-2.166, 6.586, 13.654], [0.0, 0.0, 11.387], [-1.155, 2.501, 11.387], [-2.744, 0.25, 11.387], [-4.332, -2.001, 11.387], [-5.92, -4.252, 11.387], [-2.31, 5.002, 11.387], [-3.899, 2.751, 11.387], [-5.487, 0.5, 11.387], [-7.076, -1.751, 11.387], [-3.466, 7.503, 11.387], [-5.054, 5.252, 11.387], [-6.642, 3.001, 11.387], [-8.231, 0.75, 11.387], [-1.444, -0.667, 9.135], [-2.599, 1.834, 9.135], [-4.188, -0.417, 9.135], [-5.776, -2.668, 9.135], [-7.364, -4.919, 9.135], [-3.754, 4.335, 9.135], [-5.343, 2.084, 9.135], [-6.931, -0.167, 9.135], [-1.011, 4.085, 9.135], [-4.91, 6.836, 9.135], [-6.498, 4.585, 9.135], [-8.086, 2.334, 9.135], [-2.166, 6.586, 9.135], [0.0, 0.0, 7.021], [-1.155, 2.501, 7.021], [-2.744, 0.25, 7.021], [-4.332, -2.001, 7.021], [-5.92, -4.252, 7.021], [-2.31, 5.002, 7.021], [-3.899, 2.751, 7.021], [-5.487, 0.5, 7.021], [-7.076, -1.751, 7.021], [-3.466, 7.503, 7.021], [-5.054, 5.252, 7.021], [-6.642, 3.001, 7.021], [-8.231, 0.75, 7.021]]}}], "notes_on_the_results": {"notes": ["in the slab's own method the sheet's conduction edge lies at +0.05 eV from the Fermi level, so with 0.1 eV of smearing electrons enter that band and hold the Fermi level there; the electron barrier uses HSE06's edge with its spin–orbit shift, which lies at +0.17 eV from that one", "the sheet is chemically bound, by over 1 J/m², so mixed states may lie in its gap, and the barriers only say where the free sheet's edges would lie"]}, "run_times": ["starting structure from the learned potential PET-MAD, 2 runs (73 to 86 atoms): 51 to 64 s each on 16 vCPUs (AMD EPYC).", "r²SCAN+rVV10 relaxation in our DFT code, 2 runs (73 to 86 atoms): 551 to 563 s each on 16 vCPUs (AMD EPYC).", "r²SCAN+rVV10 single point in our DFT code, 2 runs (73 to 86 atoms): 165 to 202 s each on 60 vCPUs (AMD EPYC, Intel Xeon).", "r²SCAN+rVV10 single points on the whole and its two parts in our DFT code, 2 runs (73 to 86 atoms): 209 to 257 s each on 16 vCPUs (AMD EPYC).", "single point in r²SCAN+rVV10, in our DFT code, 2 runs (52 to 65 atoms): 39 to 72 s each on 16 vCPUs (AMD EPYC)."]}